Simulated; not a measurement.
{"formula": "Pu2Ir3Si", "space_group": "R-3m", "property": "magnetic ground state among collinear orders", "method": {"name": "r²SCAN", "program": "dft", "known_error": "On compounds of Ce, Yb and the actinides in our tests, it told rightly whether a magnet has a net moment or is an antiferromagnet in 29 of 41, and gave moments to 30 of 43 that have no magnetic order."}, "notes": ["The moments are spins alone, and a site's is that within a sphere whose radius is about 0.4 of its atom's shortest bond.", "The values with spin–orbit coupling rest on a further run, with no atom moved and the spins started along c. All the others leave it out. A small change in an actinide's spin doesn't show that the coupling matters little.", "A partly filled 5f shell has several states in r²SCAN, and a calculation can end in one that is up to 0.1 eV per atom above the lowest, with another gap and another ranking of the magnetic orders. In our tests, r²SCAN's volumes for metals with moments on plutonium ran from 6% too small to 10% too large.", "The moments on plutonium are the spins alone, without the orbital moment, which opposes the spin and is usually as large or larger. The real moments on plutonium, and their order, may be quite different, and in many such metals they vanish. With five 5f electrons plutonium's real moment is about 1 μB at most, and with six it is zero, so a larger spin here doesn't mean a larger real moment.", "The fillings of the 5f orbitals in these states weren't compared, so some of the difference between them may not be a coupling of the spins.", "DFT can miss strong correlation in the 5f bands of plutonium, so the real states at the Fermi level may be quite different.", "r²SCAN can give a metal moments that are too large, or that the real one lacks, and can choose the wrong order."], "caution": "Some of these results are doubtful; see the notes after them.", "values": {"magnetic_order": "antiferromagnetic", "kind_of_order_is_decided_in_this_method": true, "net_moment_μB_per_formula_unit": 0.0, "site_moments_μB": {"Pu": [4.4, -4.4], "Ir": [0.04, -0.04, 0.0]}, "with_spin_orbit": {"sizes_of_spin_moments_μB": {"Pu": 4.12}}, "without_it_on_the_same_k_points": {"sizes_of_spin_moments_μB": {"Pu": 4.4}}, "list_of_orders_from_another_structure_or_filling": [{"order": "the ground state's order (spins opposed in all of the Pu–Pu pairs at 2.85 Å, 1/3 at 3.38 Å and 2/3 at 5.93 Å)", "energy_meV_per_magnetic_atom": -74}, {"order": "spins opposed in all of the Pu–Pu pairs at 2.85 Å, 2/3 at 3.38 Å and 2/3 at 5.93 Å", "energy_meV_per_magnetic_atom": -61}, {"order": "spins opposed in all of the Pu–Pu pairs at 2.85 Å, 2/3 at 3.38 Å and 1/3 at 5.93 Å", "energy_meV_per_magnetic_atom": -57}, {"order": "spins opposed in all of the Pu–Pu pairs at 2.85 Å, 1/3 at 3.38 Å and 1/3 at 5.93 Å", "energy_meV_per_magnetic_atom": -56}, {"order": "parallel spins", "energy_meV_per_magnetic_atom": 0}]}, "structure": {"cell": {"a": 5.578, "c": 11.588}, "sites": [["Pu", "6c", 0, 0, 0.38], ["Ir", "9d", 0.5, 0, 0.5], ["Si", "3a", 0, 0, 0]], "relaxed_in": "r²SCAN", "starting_structure": "a calculated one from the Alexandria database"}, "ground_state": {"method": "r²SCAN", "program": "dft", "energy_above_hull_meV_per_atom": 0}, "notes_on_the_results": {"notes": ["By their coarse meshes of k-points, the list's energies can be several meV off.", "The runs in the list of orders had another structure, spin state or filling of the orbitals than the ground state, so their energies don't measure the coupling of its spins.", "Spins are opposed in all of the Pu–Pu pairs at 2.78 Å and in 1/3 at 3.40 Å.", "This is the lowest state found from 11 collinear starts. The list's distances and energies, per Pu, are from rougher runs with fewer k-points, on the structure to which parallel spins first relaxed. With the full k-points, this state lies 38 meV per Pu below parallel spins. The list leaves out further states, from −54 up.", "Parallel spins gain 44 meV per Pu by a distortion that changes the crystal's symmetry, to which an opposed order led, and the comparison allows for that. Much of that gain may come from another filling of the f orbitals, and not from the atoms' moves.", "In its magnetic order, a distortion shifts atoms by up to 0.01 Å, which is averaged out in the structure that is given."]}}